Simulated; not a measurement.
{"series": "Crystals of M2(C6H14NO)2(Me)4 (C6H14NO is CNCC(C)(C)C[O-]; Me is [CH3-])", "what_changes": "the metal M, or the crystal's form", "about": "These values are gathered from the members' own records, and the series may have further members that aren't given here. A pair of members is compared in the methods that have both. The methods disagree on it if two put it in opposite orders, each by more than any stated margin, and it's otherwise too close to tell if one is within that margin. Signs are counted likewise. A percentage is null where the mean size is within the margin. Agreement between methods doesn't show that they're right.", "quantities": [{"quantity": "the static energy of sublimation, in kJ/mol", "methods_and_checks": ["Plane-wave PAW DFT in VASP 6.6.1, at 520 eV, without spin–orbit coupling. rev-vdW-DF2 relaxed the crystal, with its cell and in its starting symmetry unless a mode at Γ proved clearly unstable, and the free molecule. r²SCAN-D4, r²SCAN+rVV10 and, in all but the dearest crystals, PBE0-D4 are single points on those structures. The compound is taken to stay this crystal and to evaporate whole: melting, other crystal forms, the loss of a ligand and decomposition weren't calculated, so a value doesn't show that it can be sublimed. In a check against measurements, rev-vdW-DF2 met our marks for enthalpies and temperatures, but missed our mark for changes between like compounds. They're mostly halides, carbonyls, cyclopentadienyls and β-diketonates, with no amide or alkoxide. Some vibrations, single points and gases' shapes were redone after its first scores. On 69 measured crystals the enthalpy's mean error was 13% in rev-vdW-DF2, 13% in r²SCAN-D4, 19% in r²SCAN+rVV10 and 11% in PBE0-D4, with biases of +8%, +3%, +17% and +3%. Part of that is the measurements', as two of one compound differ by 13% on average, in the 39 that have several. In rev-vdW-DF2 the change between 92 like pairs was off by 14 kJ/mol (81% of its mean size), with the right sign in 40 of the 53 changes of 10 kJ/mol or more. On 29, the kelvins at which a measured pressure is reached were off by 8%, 12%, 8% and 12%, in that order of methods, and the pressures by a mean 1.0, 1.6, 1.0 and 1.7 powers of ten. For the 16 metal-organics, hypothetical packings included, log10 of the calculated pressure over the measured one averaged +1.2, +1.9, +0.1 and +2.4, and 9 M(acac)3's entropies of sublimation were 12 to 20% too high, which r²SCAN+rVV10's high enthalpies offset. Hypothetical packings were off by 24% in 25 enthalpies and 15% in 6 temperatures, in rev-vdW-DF2. The worst temperature, ZrBr4's, was off by -44%."], "members": [{"member": "Al2(C6H14NO)2(Me)4 in P2_1/c, COD 7004765", "rev-vdW-DF2": 147.7, "r²SCAN-D4": 134.9, "r²SCAN+rVV10": 154.0, "PBE0-D4": 123.5}, {"member": "Ga2(C6H14NO)2(Me)4 in P2_1/c, hypothetical, packed as its analogue in COD 7004765", "rev-vdW-DF2": 135.8, "r²SCAN-D4": 127.3, "r²SCAN+rVV10": 143.1, "PBE0-D4": 120.4}, {"member": "In2(C6H14NO)2(Me)4 in P2_1/c, hypothetical, packed as its analogue in COD 7004765", "rev-vdW-DF2": 137.5, "r²SCAN-D4": 128.3, "r²SCAN+rVV10": 146.7, "PBE0-D4": 121.2}], "agreement": {"margin": 2.0, "all methods": {"on_each_member's_sign": {"agree": 3, "disagree": 0}, "on_each_pair's_order": {"agree": 2, "disagree": 0, "too_close_to_tell": 1}}, "r²SCAN-D4 against rev-vdW-DF2": {"on_each_member's_sign": {"agree": 3, "disagree": 0}, "on_each_pair's_order": {"agree": 2, "disagree": 0, "too_close_to_tell": 1}, "mean_difference": -10.2, "mean_absolute_difference_as_percent_of_the_mean_size": 7.2, "mean_absolute_difference_in_changes_between_members_as_percent_of_their_mean_size": 36.1}, "r²SCAN+rVV10 against rev-vdW-DF2": {"on_each_member's_sign": {"agree": 3, "disagree": 0}, "on_each_pair's_order": {"agree": 2, "disagree": 0, "too_close_to_tell": 1}, "mean_difference": 7.6, "mean_absolute_difference_as_percent_of_the_mean_size": 5.4, "mean_absolute_difference_in_changes_between_members_as_percent_of_their_mean_size": 24.4}, "PBE0-D4 against rev-vdW-DF2": {"on_each_member's_sign": {"agree": 3, "disagree": 0}, "on_each_pair's_order": {"agree": 2, "disagree": 0, "too_close_to_tell": 1}, "mean_difference": -18.6, "mean_absolute_difference_as_percent_of_the_mean_size": 13.3, "mean_absolute_difference_in_changes_between_members_as_percent_of_their_mean_size": 73.9}}}]}